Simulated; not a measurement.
{"formula": "Ti2Cu3Si", "space_group": "P6_3/mmc", "property": "electric field gradients and quadrupole couplings", "method": {"name": "r²SCAN", "program": "dft", "known_error": "In our tests on 74 crystals, none a known magnet or with a U, 83 quadrupole couplings lay typically 10% from the measured ones, but small ones can be far off, and in four salts with nearly degenerate d orbitals Fe's Mössbauer splittings were mostly 1.6 to 3 times too large."}, "notes": ["The gradients are for atoms at rest. Vzz is the tensor's principal value of largest size. A coupling is the size of eQVzz/h, for the isotope's tabulated quadrupole moment Q (Stone, IAEA, INDC(NDS)-0833, 2021).", "The gradients are those of the magnetic state, whose order, uneven filling of the orbitals or slight distortion can give a site a gradient or an asymmetry that the structure's symmetry forbids. Where it makes a site's atoms differ, the largest is given. An NQR line leaves out the hyperfine field of that order, which would split it.", "The remaining notes are on the crystal's structure and ground state.", "r²SCAN can give a metal moments that are too large, or that the real one lacks, and can choose the wrong order."], "caution": "Some of these results are doubtful; see the notes after them.", "values": {"sites": {"Ti": {"Vzz_1e21_V_per_m2": -1.05, "asymmetry": 0.0, "isotope": "49Ti", "quadrupole_coupling_size_MHz": 6.29, "highest_NQR_line_MHz": 1.35}, "Cu": {"Vzz_1e21_V_per_m2": 1.85, "asymmetry": 0.16, "Vzz_axis": "along c", "isotope": "63Cu", "quadrupole_coupling_size_MHz": 9.82, "highest_NQR_line_MHz": 4.93}, "Si": {"Vzz_1e21_V_per_m2": 0.47, "asymmetry": 0.0}}}, "structure": {"cell": {"a": 4.868, "c": 7.753}, "sites": [["Ti", "4f", "1/3", "2/3", 0.0603], ["Cu", "6h", 0.8307, 0.6614, 0.25], ["Si", "2a", 0, 0, 0]], "relaxed_in": "r²SCAN", "starting_structure": "a calculated one from the Alexandria database"}, "ground_state": {"method": "r²SCAN", "program": "dft", "energy_above_hull_meV_per_atom": 11, "magnetic_order": "ferromagnetic"}, "notes_on_the_results": {"notes": ["By Löwdin's projections, Cu's d orbitals hold 9.69 electrons, and dxy + dx²−y² − (dxz + dyz)/2 − dz² is +0.03, with z along the axis of Vzz. These counts move charge from anions to cations, so they compare only between sites with like neighbours, and to about 0.03 electron. A positive imbalance makes Vzz more positive, but uneven p orbitals, which aren't counted, often outweigh it.", "At Ti and Si, a coarser mesh of k-points may change the gradient by up to a quarter, or by 0.04 × 10²¹ V/m² where it is small."]}, "run_times": {"this_property": ["r²SCAN single point with electric field gradients, 2 runs (12 atoms, spin-polarised): 17 s (700 k-points) and 26 s (1,352 k-points) on 16 vCPUs (AMD EPYC).", "r²SCAN single point (12 atoms, 700 k-points, spin-polarised): 18 s on 16 vCPUs (AMD EPYC).", "Together these used 16 vCPU-minutes."]}}